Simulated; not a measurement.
{"formula": "Sn2PTe", "space_group": "R-3m", "property": "Mössbauer parameters", "of": {"nucleus": "119Sn"}, "method": {"name": "r²SCAN+rVV10", "program": "dft", "known_error": "In our tests its isomer shifts missed 27 measured ones by 0.12 mm/s on average, and its splittings were typically a quarter off, and too large for tin(II)."}, "notes": ["The parameters are for atoms at rest. Velocities are for the γ ray of 23.87 keV. The splitting has the sign of eQVzz, for the excited level's tabulated quadrupole moment Q of −132 mb (Stone, IAEA, INDC(NDS)-0833, 2021).", "The isomer shift is against CaSnO₃ or SnO₂, from the density at the nucleus by a straight line that is fitted to the measured shifts of 27 sites. How well it ranks similar crystals hasn't been tested.", "Spin–orbit coupling is left out, which can move the gradients at and beside Sn and Te. In our tests it moved some heavy elements' by next to nothing, and Bi's in Bi₂Se₃ by over half."], "values": {"sites": {"Sn": {"isomer_shift_mm_per_s": 2.91, "quadrupole_splitting_mm_per_s": -0.12, "Vzz_1e21_V_per_m2": 1.48, "asymmetry": 0, "Vzz_axis": "along c"}}}, "structure": {"cell": {"a": 4.129, "c": 20.992}, "sites": [["Sn", "6c", 0, 0, 0.262], ["P", "3a", 0, 0, 0], ["Te", "3b", 0, 0, 0.5]], "relaxed_in": "r²SCAN+rVV10", "starting_structure": "a calculated one from the Open Quantum Materials Database"}, "ground_state": {"method": "r²SCAN+rVV10", "program": "dft", "energy_above_hull_meV_per_atom": 64, "magnetic_order": "none"}, "notes_on_the_results": {"notes": ["At Sn, a coarser mesh of k-points changes the quadrupole splitting by 0.01 mm/s.", "By Löwdin's projections, Sn's valence shell holds 1.70 s and 2.06 p electrons, of which the p orbital along the axis of Vzz holds 0.68 electrons, and the two across it 0.69 each on average. These counts move charge from anions to cations, so they compare only between sites with like neighbours, and to about 0.03 electron. In our tests an imbalance of under 0.2 electron followed the gradient poorly. In a few test crystals an s electron was worth about +3.6 mm/s of shift, and a p electron −0.4."]}, "run_times": {"this_property": ["r²SCAN+rVV10 single point with electric field gradients, 2 runs (4 atoms): 10 s (4,000 k-points) and 16 s (10,976 k-points) on 16 vCPUs.", "r²SCAN+rVV10 single point (4 atoms, 2,048 k-points): 23 s on 4 vCPUs (AMD EPYC).", "Together these used 8.5 vCPU-minutes."]}}